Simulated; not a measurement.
{"formula": "Ba5Pt2Ag", "space_group": "I4/mcm", "property": "plasma frequency and Fermi velocity", "method": {"name": "r²SCAN", "program": "The DFT code and BoltzTraP2 26.3.1", "known_error": "In our tests on 28 metals, its plasma frequencies missed the measured ones by 13% in the median and were mostly too high, most of all in the magnets Fe and FeSn, at 1.7 and 2.6 times the measured."}, "notes": ["BoltzTraP2 interpolated the bands from 4641 irreducible k-points. The sums over the Fermi surface are at 300 K, without spin–orbit coupling. The plasma frequency is Drude's, unscreened. All electrons are taken to have one mean free path λ, which isn't calculated. Correlations that make electrons heavier are left out."], "values": {"plasma_frequency_eV": 1.78, "rms_fermi_velocity_1e5_m_per_s": 2.73, "resistivity_times_mean_free_path_1e-16_ohm_m2": 45.6, "lowest_plasma_frequency_eV": 1.59, "highest_plasma_frequency_eV": 2.11, "resistivity_times_mean_free_path_along_best_axis_1e-16_ohm_m2": 33.4, "resistivity_times_mean_free_path_along_worst_axis_1e-16_ohm_m2": 55.9}, "structure": {"cell": {"a": 8.577, "c": 16.011}, "sites": [["Ba", "4c", 0, 0, 0], ["Ba", "16l", 0.1679, 0.6679, 0.1319], ["Pt", "8h", 0.3706, 0.8706, 0], ["Ag", "4a", 0, 0, 0.25]], "relaxed_in": "r²SCAN", "starting_structure": "a calculated one from the Alexandria database"}, "ground_state": {"method": "r²SCAN", "program": "dft", "energy_above_hull_meV_per_atom": 44, "magnetic_order": "none"}, "notes_on_the_results": {"notes": ["The plasma frequency is 1.59 eV in the ab plane and 2.11 along c, with a root mean square of 1.78. On their own k-mesh, these sums have 0.60 states per eV and atom at the Fermi level.", "The resistivity times λ is 55.9 × 10⁻¹⁶ Ω m² in the ab plane and 33.4 along c, with a harmonic mean of 45.6."]}, "run_times": {"this_property": ["r²SCAN single point with band energies, 19 runs (16 atoms, 75 k-points): from 15 s (bands at 20 k-points) to 2.2 min (bands at 320 k-points) on 16 vCPUs, summing to 19 min.", "BoltzTraP2, band interpolation and Boltzmann transport, 6 runs (16 atoms, 9 bands): from 2 s (100 irreducible k-points) to 16 s (1,590 irreducible k-points) on 4 vCPUs (AMD EPYC), summing to 32 s.", "BoltzTraP2, band interpolation and Boltzmann transport (16 atoms, 9 bands, 4,641 irreducible k-points): 2.0 min on 32 vCPUs (AMD EPYC).", "Together these used 6.3 vCPU-hours."]}}